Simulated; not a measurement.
{"formula": "GaAs", "space_group": "F-43m", "property": "relaxed structure and ground state", "method": {"name": "PBE0", "program": "dft", "in_general": "The crystal is relaxed with density functional theory in a plane-wave PAW code, using PBE0, a hybrid functional with a quarter of exact exchange, with spin. DFT starts from a learned potential's guess (PET-MAD or PET-OMat) where that lies near the starting structure, and from the starting structure too where the guess goes far. A few collinear magnetic orders are tried wherever a moment survives, and the relaxation keeps the starting symmetry unless such an order lowers it. All this is at 0 K, for perfectly ordered crystals, without zero-point energy, spin–orbit coupling, a Hubbard U or long-range dispersion forces. Here r²SCAN relaxes each crystal first and searches its magnetic orders. PBE0 then relaxes it again on a coarser k-mesh, and its energy is corrected to the usual mesh by the change that r²SCAN shows between the two. In HSE06, where we tested it, that leaves an error of about 2 meV per atom in an insulator, and up to 20 in a metal. Where both functionals give a crystal no moments and a gap of over 0.15 eV, and r²SCAN shows that the coarser mesh displaces its structure, that is corrected in the same way.", "caveats": ["PBE0 is meant for wide gaps. In our tests, those that it put under 5 eV were 0.5 eV too wide on average, though ZnO's and AgCl's were a little too narrow."]}, "structure": {"cell": {"a": 5.676}, "sites": [["Ga", "4a", 0, 0, 0], ["As", "4c", 0.25, 0.25, 0.25]], "relaxed_in": "PBE0", "starting_structure": "a measured one from the Crystallography Open Database", "before_relaxation": {"space_group": "F-43m", "cell": {"a": 5.654}, "sites": [["Ga", "4a", 0, 0, 0], ["As", "4c", 0.25, 0.25, 0.25]]}}, "values": {"volume_Å3_per_atom": 22.86, "density_g_per_cm3": 5.25, "formation_energy_eV_per_atom": -0.463, "band_gap_eV": 1.88, "least_direct_gap_eV": 1.88, "magnetic_order": "none"}, "measured": ["Measured at an unlisted temperature: a = 5.654 Å (Wyckoff, Crystal Structures, volume 1, 1963; COD 9008845). The relaxed volume is 1.2% larger."], "notes_on_the_results": {"notes": ["Relaxed GaAs: space group F-43m, 2 atoms in the primitive cell, 22.86 Å³ per atom, 5.25 g/cm³", "Neighbours: Ga has 4 As at 2.46 Å [GaAs₄ tetrahedron]. As has 4 Ga at 2.46 Å.", "Formation energy: −0.463 eV per atom, from α-Ga (space group Cmce) and grey As (space group R-3m).", "Magnetism: no moments.", "r²SCAN had relaxed the crystal to 22.74 Å³ per atom.", "Band gap (PBE0): 1.88 eV, direct, at Γ. On this structure r²SCAN's gap is 0.92 eV, and direct. PBE0 is meant for wide gaps. In our tests, those that it put under 5 eV were 0.5 eV too wide on average, though ZnO's and AgCl's were a little too narrow."]}, "run_times": {"this_calculation": ["r²SCAN single point, 4 runs (2 atoms): from 1 s (6×6×6 k-mesh) to 3 s (6×6×6 k-mesh, spin-polarised) on 4 vCPUs (Intel Xeon), summing to 8 s.", "r²SCAN relaxation (2 atoms, 7×7×7 k-mesh, 4 steps): 4 s on 4 vCPUs (Intel Xeon).", "PBE0 relaxation (2 atoms, 6×6×6 k-mesh, 3 steps): 15 s on 16 vCPUs (Intel Xeon).", "r²SCAN single point with band energies, 2 runs (2 atoms, 8×8×8 k-mesh): 2 s (bands at 96 k-points) and 2 s (bands at 2 k-points) on 4 vCPUs (Intel Xeon).", "PBE0 single point (2 atoms, 7×7×7 k-mesh): 5 s on 16 vCPUs (Intel Xeon).", "PBE0 single point with band energies (2 atoms, 7×7×7 k-mesh, bands at 1 k-point): 7 s on 16 vCPUs (Intel Xeon).", "Together these used 8.3 vCPU-minutes."]}}